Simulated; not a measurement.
{"formula": "C5H8F4N2O", "space_group": "C2/c", "property": "phonon spectrum", "method": {"name": "harmonic phonons by finite displacements in r²SCAN+rVV10", "program": "The DFT code for the forces and phonopy 4.13 for the interpolation, with our own scripts for the force constants and sums", "known_error": "In our tests of r²SCAN on insulators without moments, the highest optical frequency at Γ, without any longitudinal shift, was typically 1.3% from the measured one (91 crystals) and the entropy at 298 K 1.2% (62), with nine in ten within about 6 and 4%, but one soft polar mode was 30% too low."}, "notes": ["The force constants are from frozen waves at 6 distinct wavevectors, on a superlattice that is at least 13 Å across.", "The LO–TO splitting is from Born charges and ε∞ found by perturbation theory with r²SCAN.", "The sums over the modes are given whether or not the crystal survives to each temperature, and leave out anharmonicity and thermal expansion.", "The low modes, which move whole molecules or free atoms against one another, weren't tested against measurement.", "An instability between the calculated wavevectors could be missed, as could a weak one to a uniform strain.", "The Debye temperature is that of a Debye spectrum with the same mean frequency, and can lie far from the usual one, which rests on the sound waves.", "The dispersion's lines are in the reciprocal axes of the conventional cell, and run from Γ up to the wave that doubles the primitive cell. A point with * is interpolated, which is least sure for the lowest branches, and can make a real mode imaginary. At ζ = 0 the longitudinal modes have their shift for that direction. Only the lowest and the highest modes are listed, and … stands for the rest.", "Wavevectors q are in the reciprocal axes of the conventional cell.", "The remaining notes are on the crystal's structure and ground state.", "In a crystal of molecules, the gap in r²SCAN+rVV10 was typically 35 to 45% narrower than by G₀W₀ in our tests."], "caution": "Some of these results are doubtful; see the notes after them.", "structure": {"cell": {"a": 9.994, "b": 10.467, "c": 6.734, "beta": 106.48}, "sites": [["C", "4e", 0, 0.1902, 0.25], ["C", "8f", 0.0094, 0.2697, 0.0651], ["C", "8f", 0.1075, 0.081, 0.3132], ["H", "8f", 0.0332, 0.2095, 0.9469], ["H", "8f", 0.0876, 0.3219, 0.5025], ["H", "8f", 0.1607, 0.0755, 0.4787], ["H", "8f", 0.1832, 0.0752, 0.2241], ["O", "4e", 0, 0.9843, 0.25], ["N", "8f", 0.1136, 0.3709, 0.1316], ["F", "8f", 0.1197, 0.4283, 0.945], ["F", "8f", 0.2442, 0.3049, 0.1934]], "relaxed_in": "r²SCAN+rVV10", "starting_structure": "a measured one from the Crystallography Open Database"}, "values": {"has_imaginary_modes": null, "highest_frequency_cm-1": 3106, "optical_frequencies_at_gamma_cm-1": [14, 55, 59, 74, 75, 79, 79, 83, 89, 94, 94, 96, 103, 103, 121, 121, 140, 154, 161, 162, 163, 215, 222, 263, 285, 329, 334, 352, 354, 361, 367, 393, 400, 471, 473, 488, 488, 536, 537, 538, 541, 555, 558, 750, 752, 764, 779, 790, 795, 864, 864, 883, 891, 905, 907, 924, 924, 952, 953, 956, 957, 968, 970, 1004, 1004, 1013, 1014, 1014, 1018, 1043, 1044, 1128, 1128, 1166, 1174, 1175, 1187, 1188, 1190, 1252, 1256, 1274, 1281, 1313, 1316, 1318, 1319, 1346, 1346, 1369, 1377, 1381, 1381, 1454, 1456, 1456, 1457, 1487, 1501, 1513, 1516, 3036, 3038, 3041, 3041, 3041, 3042, 3045, 3047, 3101, 3102, 3102, 3103, 3104, 3105, 3105, 3105], "frequencies_at_zone_boundary_cm-1": {"q = (1, 0, 0)": [5, 50, 54, 55, 66, 67, 70, 71, 72, 85, 85, 88, 90, 95, 95, 103, 116, 121, 123, 138, 150, 155, 155, 164, 213, 215, 272, 280, 324, 334, 348, 354, 361, 369, 392, 398, 474, 476, 488, 490, 534, 535, 540, 541, 556, 560, 746, 761, 769, 771, 792, 800, 865, 865, 884, 886, 904, 905, 927, 928, 951, 953, 956, 956, 972, 977, 1001, 1011, 1013, 1013, 1015, 1017, 1045, 1045, 1128, 1128, 1165, 1175, 1177, 1183, 1187, 1191, 1254, 1256, 1279, 1282, 1310, 1314, 1318, 1320, 1346, 1347, 1371, 1377, 1379, 1380, 1453, 1456, 1456, 1457, 1486, 1502, 1512, 1518, 3038, 3038, 3039, 3040, 3040, 3042, 3046, 3048, 3101, 3101, 3102, 3102, 3104, 3105, 3105, 3105], "q = (1/2, 1/2, 0)": [22, 45, 47, 51, 53, 64, 67, 70, 72, 74, 86, 90, 92, 98, 98, 104, 108, 121, 122, 137, 149, 159, 159, 164, 213, 220, 268, 283, 325, 335, 348, 354, 362, 369, 392, 399, 473, 474, 487, 490, 535, 537, 539, 540, 556, 559, 749, 756, 772, 778, 791, 795, 864, 865, 885, 887, 905, 906, 925, 929, 951, 955, 955, 958, 969, 974, 1004, 1011, 1014, 1014, 1015, 1016, 1044, 1045, 1128, 1128, 1165, 1174, 1176, 1186, 1187, 1190, 1254, 1255, 1277, 1278, 1313, 1315, 1318, 1320, 1346, 1347, 1370, 1377, 1379, 1380, 1455, 1456, 1456, 1457, 1486, 1501, 1513, 1517, 3037, 3038, 3039, 3040, 3041, 3042, 3047, 3047, 3101, 3102, 3102, 3102, 3104, 3105, 3105, 3105], "q = (0, 0, 1/2)": [45, 45, 56, 56, 66, 66, 67, 67, 78, 78, 86, 86, 92, 92, 101, 101, 115, 115, 122, 122, 155, 155, 163, 163, 219, 219, 274, 274, 333, 333, 353, 353, 365, 365, 396, 396, 473, 473, 488, 488, 538, 538, 541, 541, 557, 557, 746, 746, 783, 783, 792, 792, 864, 864, 887, 887, 906, 906, 929, 929, 952, 952, 960, 960, 967, 967, 1005, 1005, 1012, 1012, 1015, 1015, 1040, 1040, 1129, 1129, 1170, 1170, 1182, 1182, 1187, 1187, 1255, 1255, 1278, 1278, 1316, 1316, 1318, 1318, 1347, 1347, 1373, 1373, 1378, 1378, 1454, 1454, 1459, 1459, 1493, 1493, 1513, 1513, 3038, 3038, 3041, 3041, 3042, 3042, 3046, 3046, 3102, 3102, 3102, 3102, 3104, 3104, 3105, 3105], "q = (1/2, 1/2, 1/2)": [48, 49, 52, 52, 67, 69, 71, 74, 77, 81, 87, 90, 91, 98, 101, 104, 113, 114, 122, 125, 152, 153, 160, 165, 215, 218, 272, 278, 331, 331, 351, 351, 364, 367, 395, 396, 473, 477, 488, 488, 538, 538, 540, 540, 558, 558, 745, 746, 774, 786, 791, 793, 864, 865, 886, 887, 900, 910, 931, 932, 952, 952, 958, 958, 969, 970, 1004, 1005, 1012, 1013, 1014, 1017, 1041, 1042, 1128, 1130, 1170, 1171, 1181, 1182, 1186, 1187, 1256, 1257, 1277, 1278, 1315, 1316, 1317, 1318, 1348, 1349, 1371, 1375, 1377, 1378, 1452, 1454, 1457, 1459, 1493, 1494, 1513, 1514, 3038, 3038, 3039, 3041, 3042, 3042, 3046, 3047, 3102, 3102, 3102, 3102, 3104, 3104, 3105, 3105], "q = (1, 0, 1/2)": [57, 57, 59, 59, 69, 69, 74, 74, 88, 88, 90, 90, 93, 93, 101, 101, 114, 114, 123, 123, 150, 150, 160, 160, 214, 214, 276, 276, 329, 329, 351, 351, 365, 365, 395, 395, 477, 477, 488, 488, 536, 536, 541, 541, 559, 559, 746, 746, 779, 779, 793, 793, 864, 864, 885, 885, 903, 903, 933, 933, 952, 952, 956, 956, 973, 973, 1005, 1005, 1013, 1013, 1015, 1015, 1042, 1042, 1129, 1129, 1170, 1170, 1182, 1182, 1186, 1186, 1257, 1257, 1278, 1278, 1314, 1314, 1318, 1318, 1348, 1348, 1373, 1373, 1377, 1377, 1452, 1452, 1458, 1458, 1493, 1493, 1513, 1513, 3038, 3038, 3040, 3040, 3041, 3041, 3047, 3047, 3102, 3102, 3102, 3102, 3104, 3104, 3105, 3105]}, "dispersion_cm-1": {"(ζ, 0, 0)": {"ζ = 0": [0, 0, 0, 14, 56, 59, 74, 75, 79, 79, 83, 89, 94, 94, 96, 103, 103, 121, "…", 3103, 3104, 3105, 3105, 3105], "ζ = 1/2*": [13, 34, 36, 53, 56, 62, 69, 71, 75, 79, 86, 86, 91, 97, 97, "…", 3102, 3104, 3105, 3105, 3105], "ζ = 1": [5, 50, 54, 55, 66, 67, 70, 71, 72, 85, 85, 88, 90, 95, 95, "…", 3102, 3105, 3105, 3105, 3105]}, "(0, ζ, 0)": {"ζ = 0": [0, 0, 0, 14, 55, 59, 74, 75, 79, 79, 83, 91, 94, 94, 96, 103, 104, "…", 3103, 3104, 3105, 3105, 3105], "ζ = 1/2*": [17, 38, 40, 56, 59, 62, 65, 71, 77, 79, 82, 89, 92, 97, 97, "…", 3103, 3104, 3105, 3105, 3105], "ζ = 1": [5, 50, 54, 55, 66, 67, 70, 71, 72, 85, 85, 88, 90, 95, 95, "…", 3102, 3105, 3105, 3105, 3105]}, "(0, 0, ζ)": {"ζ = 0": [0, 0, 0, 53, 59, 59, 75, 75, 79, 79, 83, 89, 94, 94, 98, 103, 103, 121, "…", 3103, 3104, 3105, 3105, 3105], "ζ = 1/4*": [25, 34, 43, 55, 55, 69, 71, 74, 78, 79, 79, 90, 90, 96, 99, "…", 3102, 3104, 3105, 3105, 3105], "ζ = 1/2": [45, 45, 57, 57, 66, 66, 67, 67, 78, 78, 86, 86, 92, 92, 101, 101, 115, 115, 122, 122, 155, 155, 163, 163, 219, 219, 274, 274, 333, 333, "…", 3046, 3046, 3102, 3102, 3102, 3102, 3104, 3104, 3105, 3105]}}, "density_of_states": {"bin_width_cm-1": 200, "percent_of_modes": [20, 10, 8, 5, 12, 13, 12, 7, 0, 0, 0, 0, 0, 0, 0, 13]}, "mean_frequency_cm-1": 1049, "mean_frequency_by_element_cm-1": {"C": 855, "H": 1706, "O": 486, "N": 684, "F": 304}, "debye_temperature_of_the_mean_frequency_K": 2013, "widest_gap_cm-1": 1518, "branch_groups": [{"branches": 20, "range_cm-1": [0, 140], "kinetic_energy_percent": {"F": 55, "C": 17, "O": 12, "N": 11}}, {"branches": 4, "range_cm-1": [148, 165], "kinetic_energy_percent": {"F": 42, "C": 30, "O": 14, "H": 12}}, {"branches": 2, "range_cm-1": [211, 224], "kinetic_energy_percent": {"C": 46, "H": 21, "F": 21, "N": 10}}, {"branches": 2, "range_cm-1": [263, 285], "kinetic_energy_percent": {"C": 39, "F": 30, "H": 27}}, {"branches": 2, "range_cm-1": [324, 335], "kinetic_energy_percent": {"F": 41, "C": 28, "H": 20, "N": 11}}, {"branches": 4, "range_cm-1": [348, 370], "kinetic_energy_percent": {"F": 48, "C": 33}}, {"branches": 2, "range_cm-1": [392, 400], "kinetic_energy_percent": {"C": 44, "H": 28, "O": 13}}, {"branches": 2, "range_cm-1": [471, 478], "kinetic_energy_percent": {"F": 53, "C": 23, "H": 16}}, {"branches": 2, "range_cm-1": [487, 490], "kinetic_energy_percent": {"F": 55, "C": 17, "N": 15, "H": 11}}, {"branches": 4, "range_cm-1": [534, 541], "kinetic_energy_percent": {"F": 31, "H": 29, "C": 23, "N": 17}}, {"branches": 2, "range_cm-1": [555, 560], "kinetic_energy_percent": {"F": 52, "N": 17, "C": 15, "H": 15}}, {"branches": 6, "range_cm-1": [744, 800], "kinetic_energy_percent": {"N": 35, "F": 26, "C": 23, "H": 10}}, {"branches": 2, "range_cm-1": [864, 866], "kinetic_energy_percent": {"C": 53, "H": 24, "O": 20}}, {"branches": 2, "range_cm-1": [883, 893], "kinetic_energy_percent": {"C": 49, "H": 26, "N": 17}}, {"branches": 2, "range_cm-1": [899, 911], "kinetic_energy_percent": {"N": 33, "C": 24, "H": 24, "F": 18}}, {"branches": 2, "range_cm-1": [924, 934], "kinetic_energy_percent": {"N": 38, "C": 22, "F": 21, "H": 19}}, {"branches": 6, "range_cm-1": [950, 977], "kinetic_energy_percent": {"C": 36, "H": 36, "N": 16}}, {"branches": 6, "range_cm-1": [1001, 1019], "kinetic_energy_percent": {"C": 43, "N": 21, "H": 19, "O": 15}}, {"branches": 2, "range_cm-1": [1040, 1045], "kinetic_energy_percent": {"C": 47, "N": 28, "H": 20}}, {"branches": 2, "range_cm-1": [1128, 1130], "kinetic_energy_percent": {"C": 71, "H": 22}}, {"branches": 6, "range_cm-1": [1165, 1191], "kinetic_energy_percent": {"H": 69, "C": 23}}, {"branches": 2, "range_cm-1": [1252, 1258], "kinetic_energy_percent": {"H": 63, "C": 27}}, {"branches": 2, "range_cm-1": [1274, 1282], "kinetic_energy_percent": {"H": 82, "C": 12}}, {"branches": 4, "range_cm-1": [1310, 1320], "kinetic_energy_percent": {"H": 66, "C": 31}}, {"branches": 2, "range_cm-1": [1345, 1349], "kinetic_energy_percent": {"H": 63, "C": 36}}, {"branches": 4, "range_cm-1": [1369, 1381], "kinetic_energy_percent": {"H": 64, "C": 34}}, {"branches": 4, "range_cm-1": [1452, 1460], "kinetic_energy_percent": {"H": 93}}, {"branches": 2, "range_cm-1": [1486, 1502], "kinetic_energy_percent": {"H": 93}}, {"branches": 2, "range_cm-1": [1512, 1518], "kinetic_energy_percent": {"H": 91}}, {"branches": 8, "range_cm-1": [3036, 3048], "kinetic_energy_percent": {"H": 95}}, {"branches": 8, "range_cm-1": [3101, 3106], "kinetic_energy_percent": {"H": 90}}], "zero_point_energy_meV_per_atom": 195.2, "vibrational_free_energy_meV_per_atom": {"50 K": 195, "100 K": 193, "200 K": 186, "298 K": 176, "600 K": 123, "1000 K": 15}, "vibrational_entropy_J_per_K_mol_atoms": {"50 K": 1.8, "100 K": 4.4, "200 K": 8.7, "298 K": 12.2, "600 K": 21.3, "1000 K": 30.5}, "isochoric_heat_capacity_J_per_K_mol_atoms": {"50 K": 2.9, "100 K": 4.9, "200 K": 7.6, "298 K": 10.1, "600 K": 16.1, "1000 K": 19.9}, "isochoric_specific_heat_at_298_K_J_per_g_K": 1.07, "mean_on_site_force_constant_N_per_m": {"C": 794, "H": 229, "O": 396, "N": 495, "F": 183}, "rms_displacement_along_one_axis_at_298_K_Å": null, "rms_displacement_along_one_axis_at_0_K_Å": null, "rms_displacement_by_axis_at_298_K_Å": null}, "ground_state": {"method": "r²SCAN+rVV10", "program": "dft", "energy_above_hull_meV_per_atom": 716, "magnetic_order": "none"}, "notes_on_the_results": {"notes": ["The mode of 5 cm⁻¹ at the zone-boundary point q = (1, 0, 0) is within the calculation's noise of zero, and so might be imaginary.", "The optical frequencies at Γ are without the shift of the longitudinal modes, which takes none above the highest.", "The zone's boundary is listed only where a wave doubles the cell. The softest mode there has 48% of its kinetic energy on O, 17% on F, 17% on H and 15% on C. H moves furthest.", "A mode at Γ or on the zone's boundary is too soft, beside the calculation's noise, to be sure of its frequency or that it's real, so the displacements are unsettled and may be far off, and the sums at 50 to 200 K are less sure than the rest.", "The remaining notes are on the crystal's structure and ground state.", "Its volume ends 7% smaller than in the measured structure from which it began. The calculation leaves out thermal and zero-point expansion."]}, "run_times": {"this_property": ["r²SCAN+rVV10 single point, 274 runs: from 8 s (40 atoms, 4×4×4 k-mesh) to 91 s (80 atoms, 32 k-points) on 16 vCPUs, summing to 2.3 h.", "r²SCAN DFPT permittivity and Born charges with their ground state (40 atoms, 36 k-points, further k-points of its own for the field's response): 12 s on 16 vCPUs (Intel Xeon).", "phonopy, phonon spectrum and thermal properties from given force constants (40 atoms): 50 s on 4 vCPUs (Intel Xeon).", "phonopy, phonon density of states from given force constants (40 atoms): 16 s on 4 vCPUs (Intel Xeon).", "phonopy, phonon dispersion from given force constants (40 atoms): 3 s on 4 vCPUs (Intel Xeon).", "Together these used 37 vCPU-hours."]}}